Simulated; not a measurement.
{"property": "hyperfine couplings of a paramagnetic defect, as ESR and ENDOR would see them", "host": "diamond", "formula": "C", "defect": "F on a site of C", "symbol": "F_C", "charge": 2, "spin_S": "1/2", "method": "Every coupling is calculated by DFT, and not measured, in the plane-wave PAW program VASP 6.6.1 (a patched build), with the tensors as in Szász, Hornos, Marsman and Gali (Phys. Rev. B 88, 075202). Each is under its method's name: the screened hybrid HSE06; DD-PBE0, an unscreened hybrid with a share of 1/ε∞ = 0.173 of exact exchange (with ε∞ from r²SCAN in our DFT code); the meta-GGA r²SCAN; or the GGA PBEsol. With less exact exchange a trapped carrier tends to spread further. The cell has 216 sites, on r²SCAN's lattice from our DFT code, with the Γ point alone, a cutoff of 400 eV and the PAW files C and F. The starting structure and the spin came from an earlier search over sites, shapes and spins, in r²SCAN and HSE06 in our DFT code. HSE06 relaxed it at that spin, aiming at forces under 0.05 eV/Å. Each method was then made self-consistent at that one structure and spin, from HSE06's orbitals. The contact term includes VASP's perturbative term for the core's polarisation at C and F, which VASP finds with a GGA's potential in every method. The calculation is scalar-relativistic, with no spin–orbit coupling, and so has no g shift and no orbital term. It has no vibrations either. Nuclear spins, moments and abundances are from EasySpin's table, after Stone (IAEA INDC(NDS)-0658 and 0650).", "lab_check": "For nuclei other than transition-metal guests' own, the method passed its check against 73 measured couplings of 45 centres: HSE06's median error in a coupling's size was 7%, with 65 within 30%. DD-PBE0's was 7%, r²SCAN's 10% and PBEsol's 19%. HSE06's median error in 16 measured quadrupole couplings' sizes was 8%, and 58 of 71 centres had the point group of their source's model. Signs weren't checked, and many of the measured values were read from abstracts or from others' tables. Another 8 measured centres have no finished calculation.", "known_error": "In tests in HSE06 on a few centres, the largest coupling of the atom with the most spin changed by up to 7% in a cell twice as large (5 centres, in SiC, AlN, Si₃N₄ and HfO₂), by up to 3% with a higher cutoff and finer grids (9 centres), and by under 1% when relaxed further (10). In the first two of those tests, weaker couplings changed by up to 11% and 6%. All of those were at the Γ point. For five more centres in smaller cells of InGaZnO₄, In₂O₃ and ZnO, three of them at a mean-value point, the higher cutoff and finer grids changed none by over 4%. In narrower gaps the spin reaches further, and the errors are larger: for Se⁺ in Si, in PBEsol, 512 sites on a mesh changed the nearest Si's coupling by about 20%, and a weaker one by over a factor of two. Each PAW file was tested on a few small radicals or free ions, against all-electron X2C in PySCF in the same functional, with the coupling's operator by our own code. Each isotope below has VASP's error in a for the worst test with s-like spin, and for the worst with pure p or d spin, whose a comes from polarisation alone, where there was such a test. Those errors are percentages of the all-electron HSE06 value, and a positive one lies on the side away from zero. With p or d spin, much of r²SCAN's and PBEsol's difference from HSE06 in a is this error in the core's treatment, so b and the atoms' spins compare the functionals more fairly. The field gradients weren't tested in that way. Quadrupole couplings of B, Zn, Ga, Ge and In may be somewhat off. Searching 47 defects again, with three times the random moves, found a state that was over 0.1 eV lower at 5 of their 154 stable charges (3%), all in oxides.", "definitions": "Couplings are for H = S·A·I, with the state's whole spin S, and include the sign of the isotope's magnetic moment. The isotropic part a is the contact term. The axial part b is half of the dipolar principal value of largest size, so an axial tensor has a + 2b along its axis and a − b across it. At g = 2, 28.0 MHz splits a line by 1 mT. Vzz is the electric field gradient's principal value of largest size, and η is |Vxx − Vyy|/|Vzz|. In the methods other than HSE06, b and Vzz are from the principal values whose axes lie nearest to HSE06's. An atom's spin is the net spin, in electrons, of all the space that is nearer to it than to any other atom, so a vacancy's is shared among its neighbours. The parts by angular momentum are those within its PAW sphere, which misses much of a diffuse orbital and can take in some of a neighbour's. Places are in Å from the defect's middle. They and the axes are in the Cartesian frame of the primitive cell below. A small v is a vacancy.", "structure_in_HSE06": {"in_words": "One F lies on a 4-fold site of C, with 1 C at 1.46 Å.", "atoms_as_element_x_y_z_spin": ["F 0.00 0.00 0.00 0.06", "C -0.85 -0.84 0.85 0.04", "C 1.22 -0.90 -1.22 0.24", "C -0.91 1.24 -1.22 0.24", "C 1.22 1.24 0.91 0.24"]}, "spin_on_all_atoms_by_element": {"HSE06": {"C": 0.94, "F": 0.06}, "DD-PBE0": {"C": 0.94, "F": 0.06}, "r²SCAN": {"C": 0.93, "F": 0.07}, "PBEsol": {"C": 0.94, "F": 0.06}}, "isotopes": {"¹⁹F": {"I": "1/2", "γ/2π_MHz/T": 40.078, "natural_abundance_percent": 100.0, "tests_on_radicals": {"with s-like spin": {"all_electron_a_in_HSE06_MHz": 999, "VASP's_error_percent": {"HSE06": -1, "r²SCAN": 7, "PBEsol": 0}}, "with pure p spin": {"all_electron_a_in_HSE06_MHz": 153, "VASP's_error_percent": {"HSE06": 32, "r²SCAN": 205, "PBEsol": 59}}, "VASP's_error_in_b_in_HSE06_percent": 1}}, "¹³C": {"I": "1/2", "γ/2π_MHz/T": 10.708, "natural_abundance_percent": 1.07, "tests_on_radicals": {"with s-like spin": {"all_electron_a_in_HSE06_MHz": 288, "VASP's_error_percent": {"HSE06": 1, "r²SCAN": 9, "PBEsol": 5}}, "with pure p spin": {"all_electron_a_in_HSE06_MHz": 83.2, "VASP's_error_percent": {"HSE06": 5, "r²SCAN": 40, "PBEsol": 19}}, "VASP's_error_in_b_in_HSE06_percent": 3}}}, "about_the_shells": "No symmetry was imposed on the runs. The approximate point group has those of the crystal's operations that keep the nearby atoms within 0.07 Å (0.2 Å in a flexible network, if its bonds match), and the main spins and their couplings within 15%, in HSE06 or on a mesh if one was run. Spins and tensors are averaged over it, since the supercell and its k-point often have less symmetry than the defect. Where they split like nuclei by more than that, the group found is too low. A shell is the nuclei of one element that lie about as far from the defect's middle and whose principal values match within about 5% of the largest, by symmetry or by chance. Its values are their mean, and its place, neighbours and axis are those of one of them. Only the defect's own atoms, those with the most spin and the most strongly coupled are given, and none that lies nearly as close to the defect's image in the next cell. The values are for one frozen structure, whose spin can be gathered on fewer atoms than ESR finds. A real centre that hops or tunnels between like distortions shows their average, and one on another of the host's sites may differ.", "approximate_point_group": "C3v", "shells": [{"nucleus": "¹⁹F", "count": 1, "role": "the defect's own", "place_Å": "0.00 0.00 0.00", "from_the_nearest_atom_with_the_most_spin_Å": 1.95, "neighbours": "1 C at 1.46 Å", "spin_on_each_atom": {"HSE06": 0.064, "DD-PBE0": 0.065, "r²SCAN": 0.071, "PBEsol": 0.064}, "spin_in_its_sphere_in_HSE06": {"s": 0.03, "p": 0.001}, "isotropic_a_MHz": {"HSE06": 3146, "DD-PBE0": 3102, "r²SCAN": 3034, "PBEsol": 2913}, "core's_part_of_a_in_HSE06_MHz": 56.2, "axial_b_MHz": {"HSE06": 13.8, "DD-PBE0": 11.1, "r²SCAN": -2.89, "PBEsol": 2.77}, "principal_values_in_HSE06_MHz": [3173, 3132, 3132], "axis_of_b_in_HSE06": "0.58 0.58 -0.58"}, {"nucleus": "¹³C", "count": 3, "role": "the one with the most spin in HSE06", "place_Å": "-0.91 1.24 -1.22", "neighbours": "3 C at 1.47 to 1.48 Å", "spin_on_each_atom": {"HSE06": 0.245, "DD-PBE0": 0.241, "r²SCAN": 0.293, "PBEsol": 0.207}, "spin_in_its_sphere_in_HSE06": {"s": 0.012, "p": 0.158}, "isotropic_a_MHz": {"HSE06": 45.7, "DD-PBE0": 43.1, "r²SCAN": 98.6, "PBEsol": 30.0}, "core's_part_of_a_in_HSE06_MHz": -34.6, "axial_b_MHz": {"HSE06": 29.1, "DD-PBE0": 29.0, "r²SCAN": 36.5, "PBEsol": 25.3}, "principal_values_in_HSE06_MHz": [104, 16.8, 16.6], "axis_of_b_in_HSE06": "0.54 -0.60 0.60"}, {"nucleus": "¹³C", "count": 1, "place_Å": "-0.85 -0.84 0.85", "from_the_nearest_atom_with_the_most_spin_Å": 2.93, "neighbours": "1 F at 1.46 Å and 3 C at 1.51 Å", "spin_on_each_atom": {"HSE06": 0.042, "DD-PBE0": 0.043, "r²SCAN": 0.045, "PBEsol": 0.046}, "spin_in_its_sphere_in_HSE06": {"s": 0.002, "p": 0.028}, "isotropic_a_MHz": {"HSE06": 7.8, "DD-PBE0": 8.03, "r²SCAN": 15.3, "PBEsol": 8.89}, "core's_part_of_a_in_HSE06_MHz": -6.33, "axial_b_MHz": {"HSE06": 5.58, "DD-PBE0": 5.78, "r²SCAN": 6.23, "PBEsol": 6.11}, "principal_values_in_HSE06_MHz": [19.0, 2.22, 2.22], "axis_of_b_in_HSE06": "-0.58 -0.58 0.58"}, {"nucleus": "¹³C", "count": 3, "place_Å": "-0.75 2.86 -2.85", "from_the_nearest_atom_with_the_most_spin_Å": 2.31, "neighbours": "4 C at 1.53 to 1.57 Å", "spin_on_each_atom": {"HSE06": 0.012, "DD-PBE0": 0.013, "r²SCAN": 0.012, "PBEsol": 0.015}, "spin_in_its_sphere_in_HSE06": {"s": 0.002, "p": 0.006}, "isotropic_a_MHz": {"HSE06": 13.2, "DD-PBE0": 12.9, "r²SCAN": 17.2, "PBEsol": 10.9}, "core's_part_of_a_in_HSE06_MHz": -1.0, "axial_b_MHz": {"HSE06": 1.56, "DD-PBE0": 1.65, "r²SCAN": 1.54, "PBEsol": 2.02}, "principal_values_in_HSE06_MHz": [16.4, 11.7, 11.6], "axis_of_b_in_HSE06": "0.34 -0.66 0.66"}, {"nucleus": "¹³C", "count": 6, "place_Å": "-2.54 1.07 -2.85", "from_the_nearest_atom_with_the_most_spin_Å": 2.31, "neighbours": "4 C at 1.53 to 1.57 Å", "spin_on_each_atom": {"HSE06": 0.011, "DD-PBE0": 0.011, "r²SCAN": 0.01, "PBEsol": 0.012}, "spin_in_its_sphere_in_HSE06": {"s": 0.002, "p": 0.006}, "isotropic_a_MHz": {"HSE06": 12.3, "DD-PBE0": 11.8, "r²SCAN": 15.6, "PBEsol": 9.72}, "core's_part_of_a_in_HSE06_MHz": -0.93, "axial_b_MHz": {"HSE06": 1.34, "DD-PBE0": 1.4, "r²SCAN": 1.24, "PBEsol": 1.55}, "principal_values_in_HSE06_MHz": [14.9, 11.0, 10.9], "axis_of_b_in_HSE06": "0.58 -0.48 0.65"}, {"nucleus": "¹³C", "count": 3, "place_Å": "1.04 2.84 -1.04", "from_the_nearest_atom_with_the_most_spin_Å": 2.53, "neighbours": "4 C at 1.53 to 1.55 Å", "spin_on_each_atom": {"HSE06": 0.006, "DD-PBE0": 0.006, "r²SCAN": 0.007, "PBEsol": 0.006}, "spin_in_its_sphere_in_HSE06": {"s": 0.001, "p": 0.002}, "isotropic_a_MHz": {"HSE06": 10.2, "DD-PBE0": 10.0, "r²SCAN": 11.8, "PBEsol": 9.08}, "core's_part_of_a_in_HSE06_MHz": -0.23, "axial_b_MHz": {"HSE06": 0.82, "DD-PBE0": 0.79, "r²SCAN": 1.05, "PBEsol": 0.55}, "principal_values_in_HSE06_MHz": [11.9, 9.91, 8.91], "axis_of_b_in_HSE06": "-0.06 1.00 0.06"}, {"nucleus": "¹³C", "count": 3, "place_Å": "2.83 -0.72 0.73", "from_the_nearest_atom_with_the_most_spin_Å": 2.53, "neighbours": "4 C at 1.53 to 1.55 Å", "spin_on_each_atom": {"HSE06": 0.006, "DD-PBE0": 0.005, "r²SCAN": 0.005, "PBEsol": 0.004}, "spin_in_its_sphere_in_HSE06": {"s": 0.001, "p": 0.002}, "isotropic_a_MHz": {"HSE06": 10.0, "DD-PBE0": 9.65, "r²SCAN": 10.5, "PBEsol": 7.95}, "core's_part_of_a_in_HSE06_MHz": -0.16, "axial_b_MHz": {"HSE06": 0.82, "DD-PBE0": 0.79, "r²SCAN": 1.0, "PBEsol": 0.58}, "principal_values_in_HSE06_MHz": [11.7, 9.56, 8.84], "axis_of_b_in_HSE06": "0.99 -0.09 0.09"}, {"nucleus": "¹³C", "count": 3, "place_Å": "0.16 1.95 -1.94", "from_the_nearest_atom_with_the_most_spin_Å": 1.47, "neighbours": "4 C at 1.47 to 1.57 Å", "spin_on_each_atom": {"HSE06": 0.0, "DD-PBE0": 0.0, "r²SCAN": -0.007, "PBEsol": 0.004}, "spin_in_its_sphere_in_HSE06": {"s": -0.002, "p": -0.008}, "isotropic_a_MHz": {"HSE06": -10.4, "DD-PBE0": -9.65, "r²SCAN": -12.7, "PBEsol": -6.97}, "core's_part_of_a_in_HSE06_MHz": 1.51, "axial_b_MHz": {"HSE06": 1.12, "DD-PBE0": 1.14, "r²SCAN": 1.32, "PBEsol": 1.19}, "principal_values_in_HSE06_MHz": [-11.6, -11.4, -8.12], "axis_of_b_in_HSE06": "0.43 0.64 -0.64"}], "agreement_between_methods": {"about": "Each is against HSE06. The overlap is 1 − Σ|s − s′|/Σ(|s| + |s′|) over all atoms, and is 1 where their spins are the same. The counts and the mean are over the shells above that have a principal value of 5 MHz or more in HSE06, and the mean is of the changes' sizes, in the principal value whose axis lies nearest to that of HSE06's largest.", "DD-PBE0": {"overlap_of_the_atoms'_spins": 0.99, "shells_with_the_same_sign_of_a": "8 of 8", "same_strongest_shell": true, "mean_change_in_the_largest_principal_value_percent": 3}, "r²SCAN": {"overlap_of_the_atoms'_spins": 0.87, "shells_with_the_same_sign_of_a": "8 of 8", "same_strongest_shell": true, "mean_change_in_the_largest_principal_value_percent": 26}, "PBEsol": {"overlap_of_the_atoms'_spins": 0.89, "shells_with_the_same_sign_of_a": "8 of 8", "same_strongest_shell": true, "mean_change_in_the_largest_principal_value_percent": 17}}, "host_crystal": {"space_group": "Fd-3m", "primitive_cell_Å": ["0.0000 1.7799 -1.7799", "-1.7799 -1.7799 0.0000", "0.0000 1.7799 1.7799"], "supercell_matrix": [[-3, 0, 3], [-3, 0, -3], [-3, -6, -3]], "nearest_image_Å": 10.7}, "run_times": ["a rough start in PBEsol or PBEsol+U, an HSE06 relaxation, and the couplings in HSE06 and then in the three other methods, in VASP (216 atoms): 4,317 s on 16 vCPUs (AMD EPYC)."]}